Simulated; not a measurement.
{"series": "Ions by the loss of X from Zn(NHMe)X, in the gas", "what_changes": "the ligand X", "about": "These values are gathered from the members' own records, and the series may have further members that aren't given here. A pair of members is compared in the methods that have both. The methods disagree on it if two put it in opposite orders, each by more than any stated margin, and it's otherwise too close to tell if one is within that margin. Signs are counted likewise. A percentage is null where the mean size is within the margin. Agreement between methods doesn't show that they're right.", "quantities": [{"quantity": "the threshold at 0 K of dissociative attachment, with the electron on what is lost, in eV", "methods_and_checks": ["A threshold is the least energy that an electron has to bring for the parts at rest, with no barrier or resonance calculated, and a negative one means that the step gives out energy. Single points in PySCF, in a triple-zeta basis with diffuse functions (quadruple zeta for CCSD(T)), on ωB97X-D3(BJ) structures, with a shared spin–orbit shift and, unless the value is vertical, zero-point energy. A member may never have been made. Each ion has the lowest form that any start reached. Other isomers weren't searched for, and may lie lower. Thresholds of attachment aren't checked against measurements."], "members": [{"member": "e⁻ + ZnMe(NHMe) → Zn(NHMe) + CH3⁻ (X = Me)", "ωB97M-V": 3.23, "PBE0-D3(BJ)": 3.21, "r²SCAN-D4": 3.14, "B2GP-PLYP-D3(BJ)": 3.22, "CCSD(T)": 3.3}, {"member": "e⁻ + ZnEt(NHMe) → Zn(NHMe) + C2H5⁻ (X = Et)", "ωB97M-V": 3.23, "PBE0-D3(BJ)": 3.23, "r²SCAN-D4": 3.15, "B2GP-PLYP-D3(BJ)": 3.25, "CCSD(T)": 3.35}, {"member": "e⁻ + Zn(NHMe)2 → Zn(NHMe) + NHMe⁻ (X = NHMe, methylamido)", "ωB97M-V": 2.88, "PBE0-D3(BJ)": 2.83, "r²SCAN-D4": 2.76, "B2GP-PLYP-D3(BJ)": 2.89, "CCSD(T)": 3.03}], "agreement": {"margin": 0.05, "all methods": {"on_each_member's_sign": {"agree": 3, "disagree": 0}, "on_each_pair's_order": {"agree": 2, "disagree": 0, "too_close_to_tell": 1}}, "PBE0-D3(BJ) against ωB97M-V": {"on_each_member's_sign": {"agree": 3, "disagree": 0}, "on_each_pair's_order": {"agree": 2, "disagree": 0, "too_close_to_tell": 1}, "mean_difference": -0.0233, "mean_absolute_difference_as_percent_of_the_mean_size": 0.7, "mean_absolute_difference_in_changes_between_members_as_percent_of_their_mean_size": 14.3}, "r²SCAN-D4 against ωB97M-V": {"on_each_member's_sign": {"agree": 3, "disagree": 0}, "on_each_pair's_order": {"agree": 2, "disagree": 0, "too_close_to_tell": 1}, "mean_difference": -0.0967, "mean_absolute_difference_as_percent_of_the_mean_size": 3.1, "mean_absolute_difference_in_changes_between_members_as_percent_of_their_mean_size": 11.4}, "B2GP-PLYP-D3(BJ) against ωB97M-V": {"on_each_member's_sign": {"agree": 3, "disagree": 0}, "on_each_pair's_order": {"agree": 2, "disagree": 0, "too_close_to_tell": 1}, "mean_difference": 0.00667, "mean_absolute_difference_as_percent_of_the_mean_size": 0.4, "mean_absolute_difference_in_changes_between_members_as_percent_of_their_mean_size": 8.6}, "CCSD(T) against ωB97M-V": {"on_each_member's_sign": {"agree": 3, "disagree": 0}, "on_each_pair's_order": {"agree": 2, "disagree": 0, "too_close_to_tell": 1}, "mean_difference": 0.113, "mean_absolute_difference_as_percent_of_the_mean_size": 3.6, "mean_absolute_difference_in_changes_between_members_as_percent_of_their_mean_size": 22.9}}}, {"quantity": "the threshold at 0 K of dissociative ionisation, in eV", "methods_and_checks": ["A threshold is the least energy that an electron has to bring for the parts at rest, with no barrier or resonance calculated, and a negative one means that the step gives out energy. Single points in PySCF, in a triple-zeta basis with diffuse functions (quadruple zeta for CCSD(T)), on ωB97X-D3(BJ) structures, with a shared spin–orbit shift and, unless the value is vertical, zero-point energy. A member may never have been made. Each ion has the lowest form that any start reached. Other isomers weren't searched for, and may lie lower. The check that follows covers only the members that are marked as within it. On 16 measured thresholds of dissociative ionisation (of halomethanes, three hydrides and three carbonyls), ωB97M-V is off by a mean of 0.25 eV (2.1%), which passes the limit of 3% that was set beforehand, as do its trends."], "members": [{"member": "e⁻ + ZnMe(NHMe) → Zn(NHMe)⁺ + CH3 + 2 e⁻ (X = Me)", "note": "In ωB97M-V the form found of Zn(NHMe)⁺ lies 1.17 eV above Zn and NHMe⁺ (rearranged), so it's at best metastable, and a loose complex of those would be lower. The triplet of Zn(NHMe)⁺ lies too close to its singlet to be sure of its spin. In the reference determinant of CCSD(T), Zn(NHMe)⁺ is a mixture of spins (⟨S²⟩ is 0.52, against 0.00 for a pure singlet), which makes CCSD(T) less sure.", "ωB97M-V": 11.01, "PBE0-D3(BJ)": 10.77, "r²SCAN-D4": 10.68, "B2GP-PLYP-D3(BJ)": 10.81, "CCSD(T)": 11.07}, {"member": "e⁻ + ZnEt(NHMe) → Zn(NHMe)⁺ + C2H5 + 2 e⁻ (X = Et)", "note": "In ωB97M-V the form found of Zn(NHMe)⁺ lies 1.17 eV above Zn and NHMe⁺ (rearranged), so it's at best metastable, and a loose complex of those would be lower. The triplet of Zn(NHMe)⁺ lies too close to its singlet to be sure of its spin. In the reference determinant of CCSD(T), Zn(NHMe)⁺ is a mixture of spins (⟨S²⟩ is 0.52, against 0.00 for a pure singlet), which makes CCSD(T) less sure.", "ωB97M-V": 10.71, "PBE0-D3(BJ)": 10.47, "r²SCAN-D4": 10.39, "B2GP-PLYP-D3(BJ)": 10.54, "CCSD(T)": 10.85}, {"member": "e⁻ + Zn(NHMe)2 → Zn(NHMe)⁺ + NHMe + 2 e⁻ (X = NHMe, methylamido)", "note": "In ωB97M-V the form found of Zn(NHMe)⁺ lies 1.17 eV above Zn and NHMe⁺ (rearranged), so it's at best metastable, and a loose complex of those would be lower. The triplet of Zn(NHMe)⁺ lies too close to its singlet to be sure of its spin. In the reference determinant of CCSD(T), Zn(NHMe)⁺ is a mixture of spins (⟨S²⟩ is 0.52, against 0.00 for a pure singlet), which makes CCSD(T) less sure.", "ωB97M-V": 10.99, "PBE0-D3(BJ)": 10.73, "r²SCAN-D4": 10.69, "B2GP-PLYP-D3(BJ)": 10.88, "CCSD(T)": 11.18}], "agreement": {"margin": 0.05, "all methods": {"on_each_member's_sign": {"agree": 3, "disagree": 0}, "on_each_pair's_order": {"agree": 2, "disagree": 0, "too_close_to_tell": 1}}, "PBE0-D3(BJ) against ωB97M-V": {"on_each_member's_sign": {"agree": 3, "disagree": 0}, "on_each_pair's_order": {"agree": 2, "disagree": 0, "too_close_to_tell": 1}, "mean_difference": -0.247, "mean_absolute_difference_as_percent_of_the_mean_size": 2.3, "mean_absolute_difference_in_changes_between_members_as_percent_of_their_mean_size": 6.7}, "r²SCAN-D4 against ωB97M-V": {"on_each_member's_sign": {"agree": 3, "disagree": 0}, "on_each_pair's_order": {"agree": 2, "disagree": 0, "too_close_to_tell": 1}, "mean_difference": -0.317, "mean_absolute_difference_as_percent_of_the_mean_size": 2.9, "mean_absolute_difference_in_changes_between_members_as_percent_of_their_mean_size": 10.0}, "B2GP-PLYP-D3(BJ) against ωB97M-V": {"on_each_member's_sign": {"agree": 3, "disagree": 0}, "on_each_pair's_order": {"agree": 2, "disagree": 0, "too_close_to_tell": 1}, "mean_difference": -0.16, "mean_absolute_difference_as_percent_of_the_mean_size": 1.5, "mean_absolute_difference_in_changes_between_members_as_percent_of_their_mean_size": 30.0}, "CCSD(T) against ωB97M-V": {"on_each_member's_sign": {"agree": 3, "disagree": 0}, "on_each_pair's_order": {"agree": 2, "disagree": 0, "too_close_to_tell": 1}, "mean_difference": 0.13, "mean_absolute_difference_as_percent_of_the_mean_size": 1.2, "mean_absolute_difference_in_changes_between_members_as_percent_of_their_mean_size": 43.3}}}, {"quantity": "the threshold at 0 K of dissociative attachment, with the electron on what remains, in eV", "methods_and_checks": ["A threshold is the least energy that an electron has to bring for the parts at rest, with no barrier or resonance calculated, and a negative one means that the step gives out energy. Single points in PySCF, in a triple-zeta basis with diffuse functions (quadruple zeta for CCSD(T)), on ωB97X-D3(BJ) structures, with a shared spin–orbit shift and, unless the value is vertical, zero-point energy. A member may never have been made. Each ion has the lowest form that any start reached. Other isomers weren't searched for, and may lie lower. Thresholds of attachment aren't checked against measurements."], "members": [{"member": "e⁻ + ZnMe(NHMe) → Zn(NHMe)⁻ + CH3 (X = Me)", "ωB97M-V": 2.02, "PBE0-D3(BJ)": 1.96, "r²SCAN-D4": 1.84, "B2GP-PLYP-D3(BJ)": 1.97, "CCSD(T)": 2.06}, {"member": "e⁻ + ZnEt(NHMe) → Zn(NHMe)⁻ + C2H5 (X = Et)", "ωB97M-V": 1.72, "PBE0-D3(BJ)": 1.66, "r²SCAN-D4": 1.54, "B2GP-PLYP-D3(BJ)": 1.71, "CCSD(T)": 1.83}, {"member": "e⁻ + Zn(NHMe)2 → Zn(NHMe)⁻ + NHMe (X = NHMe, methylamido)", "ωB97M-V": 2.0, "PBE0-D3(BJ)": 1.92, "r²SCAN-D4": 1.84, "B2GP-PLYP-D3(BJ)": 2.05, "CCSD(T)": 2.17}], "agreement": {"margin": 0.05, "all methods": {"on_each_member's_sign": {"agree": 3, "disagree": 0}, "on_each_pair's_order": {"agree": 2, "disagree": 0, "too_close_to_tell": 1}}, "PBE0-D3(BJ) against ωB97M-V": {"on_each_member's_sign": {"agree": 3, "disagree": 0}, "on_each_pair's_order": {"agree": 2, "disagree": 0, "too_close_to_tell": 1}, "mean_difference": -0.0667, "mean_absolute_difference_as_percent_of_the_mean_size": 3.5, "mean_absolute_difference_in_changes_between_members_as_percent_of_their_mean_size": 6.7}, "r²SCAN-D4 against ωB97M-V": {"on_each_member's_sign": {"agree": 3, "disagree": 0}, "on_each_pair's_order": {"agree": 2, "disagree": 0, "too_close_to_tell": 1}, "mean_difference": -0.173, "mean_absolute_difference_as_percent_of_the_mean_size": 9.1, "mean_absolute_difference_in_changes_between_members_as_percent_of_their_mean_size": 6.7}, "B2GP-PLYP-D3(BJ) against ωB97M-V": {"on_each_member's_sign": {"agree": 3, "disagree": 0}, "on_each_pair's_order": {"agree": 2, "disagree": 0, "too_close_to_tell": 1}, "mean_difference": -0.00333, "mean_absolute_difference_as_percent_of_the_mean_size": 1.9, "mean_absolute_difference_in_changes_between_members_as_percent_of_their_mean_size": 33.3}, "CCSD(T) against ωB97M-V": {"on_each_member's_sign": {"agree": 3, "disagree": 0}, "on_each_pair's_order": {"agree": 2, "disagree": 0, "too_close_to_tell": 1}, "mean_difference": 0.107, "mean_absolute_difference_as_percent_of_the_mean_size": 5.6, "mean_absolute_difference_in_changes_between_members_as_percent_of_their_mean_size": 43.3}}}]}